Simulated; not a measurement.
{"formula": "ScPtSi3", "space_group": "Cmmm", "property": "relaxed structure and formation energy", "method": {"name": "r²SCAN", "program": "dft", "known_error": "On alloys and other crystals with few anions or none in our tests, it missed measured formation enthalpies by 0.05 eV per atom and volumes by 1.5% on average. Its competing phases and elements may have used any of our builds. Put on one zero, their energies agreed within 0.13 meV per atom in nine of ten, but about one magnetic run in fifty ended in another state."}, "notes": ["A learned potential took the relaxation's first steps, and DFT finished it. No distortion of lower symmetry was looked for, except any that an order of spins or orbitals brings, so the crystal may be unstable against one.", "The values with spin–orbit coupling rest on a further run, with no atom moved. All the others leave it out.", "The hull is built from a list of measured and predicted phases of these elements, in the same method. Most of those were relaxed by a learned potential and then loosely by DFT, which in a few left the potential's cell as it was.", "In our tests the cohesive energies of 22 transition metals missed by 0.4 eV per atom on average, and a compound carries its elements' errors in proportion.", "The states at the Fermi level are averaged over about 0.1 eV.", "A label such as Si1 counts that element's sites, in the structure's order.", "The formation energy is relative to hcp Sc (ferromagnetic in r²SCAN, unlike the real metal; the moments lower that metal by about 40 meV per Sc atom), fcc Pt and diamond Si.", "Our list of phases has no other structure of this formula, so none was compared."], "structure": {"cell": {"a": 4.004, "b": 21.344, "c": 3.955}, "sites": [["Sc", "4i", 0, 0.1734, 0], ["Pt", "4j", 0, 0.3858, 0.5], ["Si", "4i", 0, 0.4458, 0], ["Si", "4j", 0, 0.0546, 0.5], ["Si", "4j", 0, 0.2775, 0.5]], "relaxed_in": "r²SCAN", "before_relaxation": {"source": "a guess, made by putting other elements into another crystal's structure, and relaxing or resizing it with learned potentials", "space_group": "Cmmm", "cell": {"a": 4, "b": 21.282, "c": 3.962}, "sites": [["Sc", "4i", 0, 0.1733, 0], ["Pt", "4j", 0, 0.3858, 0.5], ["Si", "4i", 0, 0.4459, 0], ["Si", "4j", 0, 0.0545, 0.5], ["Si", "4j", 0, 0.2775, 0.5]]}}, "values": {"formation_energy_eV_per_atom": -0.673, "energy_above_hull_meV_per_atom": 91, "cohesive_energy_eV_per_atom": 5.41, "band_gap_eV": 0.0, "states_at_fermi_level_per_eV_per_atom": 0.24, "unenhanced_sommerfeld_coefficient_mJ_per_K2_per_mol_of_atoms": 0.56, "density_g_per_cm3": 6.37, "volume_Å3_per_atom": 16.9, "magnetic_order": "none", "formation_energy_with_spin_orbit_eV_per_atom": -0.67, "band_gap_with_spin_orbit_eV": 0.0, "states_at_fermi_level_with_spin_orbit_per_eV_per_atom": 0.24, "dimensions_of_bonding": 3, "is_polar": false, "nearest_neighbours_Å": {"Pt–Si": 2.31, "Si–Si": 2.31, "Sc–Si": 2.98}, "neighbours": {"Sc": "10 Si at 2.98 to 3.24 Å and 4 Pt at 3.08 Å", "Pt": "5 Si (1 at 2.31, 2 at 2.36 and 2 at 2.37 Å) and 4 Sc at 3.08 Å", "Si1": "1 Si at 2.31 Å, 2 Pt at 2.36 Å and 2 Sc at 3.24 Å [4 more Si at 2.81 Å]", "Si2": "1 Si at 2.33 Å, 2 Pt at 2.37 Å and 2 Sc at 3.21 Å [4 more Si at 2.81 Å]", "Si3": "1 Pt at 2.31 Å, 2 Si at 2.32 Å and 6 Sc (2 at 2.98 and 4 at 3.00 Å)"}, "shortest_distances_of_other_pairs_Å": {"Sc–Sc": 3.84, "Pt–Pt": 3.95}, "lowest_mixture_of_other_formulas": [{"formula": "ScPtSi", "space_group": "Pnma", "share_of_atoms": 0.6, "formation_energy_eV_per_atom": -1.272, "structure_is_from": "the Materials Project"}, {"formula": "Si", "share_of_atoms": 0.4}], "energy_above_that_mixture_meV_per_atom": 91}, "notes_on_the_results": {"notes": ["The relaxed crystal is itself among the listed phases, one built by analogy with a form of ScNiSi₃.", "No lower state came from starting with parallel spins."]}, "run_times": {"relaxation_and_ground_state": ["The learned potential PET-MAD, first guess at the structure, which DFT may not use (10 atoms): 13 s on 4 vCPUs (AMD EPYC).", "r²SCAN single point, 5 runs (10 atoms): from 9 s (243 k-points, light settings) to 19 s (243 k-points, spin-polarised, light settings) on 4 vCPUs (AMD EPYC), summing to 70 s.", "r²SCAN relaxation (10 atoms, 240 k-points, 5 steps): 9 s on 16 vCPUs (AMD EPYC).", "r²SCAN single point with band energies (10 atoms, 256 k-points, bands at 230 k-points): 14 s on 16 vCPUs (AMD EPYC).", "r²SCAN single point with density of states (10 atoms, 100 k-points, 800-point k-mesh for the density of states): 9 s on 16 vCPUs (AMD EPYC).", "r²SCAN+SOC single point with density of states (10 atoms, 100 k-points, 800-point k-mesh for the density of states): 20 s on 16 vCPUs (AMD EPYC).", "Together these used 19 vCPU-minutes."]}}